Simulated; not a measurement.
{"property": "formation energy and charge levels of a defect in a 2D semiconductor or insulator", "host": "monolayer WTe₂ (2H)", "formula": "WTe2", "defect": "an interstitial of C inside the layer", "symbol": "C_i", "series": ["Interstitials in monolayer WTe₂, with what is put in changing", "Monolayers with C as an interstitial, with the host changing"], "method": "Plane-wave PAW DFT in our DFT code, on a free-standing monolayer that repeats only in its plane, with no symmetry and no vibrations. r²SCAN+rVV10 made 92 rough relaxations in a cell of 36 sites at one k-point, from different sites, remade bonds, random moves and net spins, and from the lowest neutral shapes among 120 relaxations in a learned potential. The search had no starts from the learned potential PET-MAD. In 3,051 other cases its starts gave a neutral form over 0.1 eV (4% of a typical gap) below the other first starts' in 1.0%, and such a form of another defect in 2.4%. That test covered only neutral states. r²SCAN+rVV10 relaxed the lowest few at each charge in the main cell of 108 sites at Γ, and HSE06, which has no dispersion here, relaxed the lowest few of those, and each charge's shape at the next. r²SCAN+rVV10 also tried HSE06's lowest. rev-vdW-DF2 relaxed only r²SCAN+rVV10's lowest, or failing that HSE06's. Each of these three functionals has its own lattice, which is held. Forces were brought under 0.025 eV/Å. The charges from −2 to +2 were tried. The screened hybrid is a single point on HSE06's structure. It is r²SCAN with a share of exact exchange that follows the sheet's calculated screening, from 5% at short range to 100% at long range. Spin–orbit coupling is only in the values that name it, which are single points with any moment along the normal. Each listed charge's lowest state in the main cell was tested by our DFT code's search for lower electronic states. A charged cell is corrected to a lone defect by our own form of the dielectric-slab correction (after Komsa and others, Phys. Rev. X 4, 031044), with r²SCAN+rVV10's static polarisabilities and the far atoms' potentials.", "lab_check_and_known_error": "This kind missed its lab check for levels, sites and ionisation energies, and passed it for the type of doping. The levels were measured by tunnelling in Mo and W dichalcogenides on substrates, while these sheets are free, and are themselves uncertain by 0.1 to 0.35 eV. With spin–orbit shifts added, HSE06's one-electron levels missed 21 measured depths by 0.30 eV on average (14% of the gap, against a mark of 10%), mostly by being shallower, and ordered 87% of clearly different pairs rightly. Its charge transition levels missed 12 by 0.29 eV (15%), the screened hybrid's by 0.27 (14%), and both ordered only 55% rightly. HSE06 had the measured type of doping in 24 of 26 cases, and the site, shape or spin in 10 of 14, some of them measured on thicker crystals, and two hosts' ionisation energies missed by 3% on average. Before doubtful measurements were set aside those were 25 of 29, 10 of 15 and, for three hosts, 6%. No formation energy was checked against a measurement. In r²SCAN+rVV10, and mostly in Mo and W dichalcogenides, a cell about twice as large moved formation energies and levels by 0.02 eV on average (under 1% of the mean energy or gap), though a shallow carrier's can move by 0.2. In that functional VASP repeated 49 formation energies to 0.02 eV on average (0.7% of their mean size), and 99 levels to under 0.01 eV (0.3% of the gap). In 59 cases from across this kind, a search with three times the starts found an HSE06 state that was over 0.1 eV lower (4% of a typical gap) at 10 of 195 charges, by up to 0.85 eV, though at none in a Mo or W dichalcogenide.", "definitions": "A defect counts as named while its guests stay near their sites and no other atom leaves its own by most of a bond. Other defects of the same atoms, such as swaps, weren't searched in full. Charge transition levels are thermodynamic, between the lowest shapes and spins found at each charge, and include the weakly screened energy of charging a sheet in vacuum. Of the band gaps, only the screened hybrid's and G₀W₀'s have that energy too, so a level just beyond another method's edge (a negative depth) can be inside a free sheet's gap. The screened hybrid's depths can be a few tenths of an eV too large, as its gap is mostly wider than G₀W₀'s and lacks spin–orbit coupling. A substrate or a dielectric would narrow the gap, and make donors and acceptors shallower. A carrier spreads over the cell if its mean weight on the outer half of the atoms is over 60% of that on all. A charge that is only such a carrier isn't counted, and a method that doesn't hold a charge has no value for its levels. A defect that is positive at mid-gap acts as a donor, and one that is negative as an acceptor, while a neutral one may still be a deep trap. There two charges are given where a level lies within 0.1 eV, and a neutral defect's spread carrier counts as given up. The screening length is 2π times the in-plane polarisability. One-electron levels are Kohn–Sham eigenvalues above that method's valence band, aligned by the far atoms with no charge correction. They're among the ten bands on either side of the last filled one, less those that spread over the cell. Without spin or spin–orbit coupling each holds two electrons. HSE06's solid reservoirs have r²SCAN+rVV10's cells, which are scaled to its own minimum unless they hold layers, chains or molecules. In a limit that is rich in one of the host's elements, the monolayer sets the other's, and no further compound is considered. A method in which the monolayer is unstable against its elements has no such limits. Heights count from the bent sheet, and nearest atoms are in Å from the defect's middle, with z along the normal. Moments are Hirshfeld's. A small v is a vacancy.", "notes": ["This semiconducting 2H form of WTe₂ is metastable. In r²SCAN+rVV10 the 1T′ monolayer is 0.12 eV lower for each formula unit.", "In HSE06 the charge +1 is stable over less than 0.15 eV, which is within the method's error."], "host_values": {"lattice_constants_Å": {"HSE06": [3.52], "r²SCAN+rVV10": [3.538], "rev-vdW-DF2": [3.541]}, "bonds_in_HSE06_Å": {"W–Te": [2.71]}, "band_gap_eV": {"HSE06": 1.53, "screened hybrid": 1.9, "r²SCAN+rVV10": 1.18, "rev-vdW-DF2": 1.1, "r²SCAN+rVV10 with spin–orbit coupling": 0.86, "G₀W₀ from r²SCAN, on HSE06's structure": 1.71}, "valence_band_from_the_vacuum_eV": {"HSE06": -5.0, "screened hybrid": -5.2, "r²SCAN+rVV10": -4.88, "rev-vdW-DF2": -4.9, "r²SCAN+rVV10 with spin–orbit coupling": -4.59}, "static_screening_length_in_r²SCAN+rVV10_Å": 61.4, "carriers_trapped_by_the_perfect_sheet": {"about": "In the same cells and methods, the sheet with no defect was searched for a pair of holes or of electrons that traps itself, from joined atoms and broken bonds, and in HSE06 for a single carrier, from a few distortions. A positive depth means that they are lower trapped than in the band, and a negative one that the state is metastable. No barrier to trapping was calculated, and none of this was checked against a measurement.", "states": [{"carriers": "an electron", "structure_in_HSE06": "No bond is made or broken. The largest moment is 0.49 μB, on W.", "transition": "(0/-1)", "below_the_conduction_band_eV": {"HSE06": -0.28, "screened hybrid": -0.08}}]}, "formation_energy_eV_per_formula_unit": {"HSE06": -0.39, "r²SCAN+rVV10": 0.01, "rev-vdW-DF2": 0.06}}, "formation_energy_when_neutral_eV": {"from graphite": {"HSE06": 2.56, "r²SCAN+rVV10": 2.48, "rev-vdW-DF2": 2.26}}, "energy_released_as_the_free_neutral_atom_joins_the_sheet_eV": {"HSE06": 5.13, "r²SCAN+rVV10": 5.23, "rev-vdW-DF2": 5.55}, "charge_with_the_Fermi_level_at_mid_gap": {"HSE06": "0", "screened hybrid": "0", "r²SCAN+rVV10": "0", "rev-vdW-DF2": "0"}, "charges_stable_within_the_gap": {"HSE06": [1, 0], "screened hybrid": [1, 0]}, "charge_transition_levels": [{"transition": "(+2/+1)", "from_the_vacuum_eV": {"HSE06": -5.23, "screened hybrid": -5.22, "r²SCAN+rVV10": -5.24, "rev-vdW-DF2": -5.29, "r²SCAN+rVV10 with spin–orbit coupling": -5.21}, "above_the_valence_band_eV": {"HSE06": -0.23, "screened hybrid": -0.02, "r²SCAN+rVV10": -0.37, "rev-vdW-DF2": -0.39, "r²SCAN+rVV10 with spin–orbit coupling": -0.62}, "below_the_conduction_band_eV": {"HSE06": 1.76, "screened hybrid": 1.92, "r²SCAN+rVV10": 1.54, "rev-vdW-DF2": 1.49, "r²SCAN+rVV10 with spin–orbit coupling": 1.48}}, {"transition": "(+1/0)", "from_the_vacuum_eV": {"HSE06": -4.95, "screened hybrid": -4.91, "r²SCAN+rVV10": -4.93, "rev-vdW-DF2": -4.98, "r²SCAN+rVV10 with spin–orbit coupling": -4.88}, "above_the_valence_band_eV": {"HSE06": 0.04, "screened hybrid": 0.3, "r²SCAN+rVV10": -0.05, "rev-vdW-DF2": -0.09, "r²SCAN+rVV10 with spin–orbit coupling": -0.29}, "below_the_conduction_band_eV": {"HSE06": 1.48, "screened hybrid": 1.61, "r²SCAN+rVV10": 1.23, "rev-vdW-DF2": 1.18, "r²SCAN+rVV10 with spin–orbit coupling": 1.15}}, {"transition": "(0/-1)", "caution": "Some of these results are doubtful; see the notes after them.", "from_the_vacuum_eV": {"HSE06": -3.05, "screened hybrid": -3.1, "r²SCAN+rVV10": -3.21, "rev-vdW-DF2": -3.27, "r²SCAN+rVV10 with spin–orbit coupling": -3.25}, "above_the_valence_band_eV": {"HSE06": 1.94, "screened hybrid": 2.1, "r²SCAN+rVV10": 1.67, "rev-vdW-DF2": 1.63, "r²SCAN+rVV10 with spin–orbit coupling": 1.34}, "below_the_conduction_band_eV": {"HSE06": -0.42, "screened hybrid": -0.2, "r²SCAN+rVV10": -0.49, "rev-vdW-DF2": -0.53, "r²SCAN+rVV10 with spin–orbit coupling": -0.49}, "notes_on_the_results": {"caution": ["In HSE06 and the screened hybrid the perfect sheet's own level for trapped electrons is deeper than this one or within 0.2 eV of it, so in this step the defect holds them little better, if at all. At the charge -1 the carrier is lower when spread over the cell in HSE06, where a higher state that holds it is counted. At the charge -1 the same atoms were 0.5 eV lower as another defect, in r²SCAN+rVV10's rough search, which isn't counted. In HSE06 the charge -1 is never the lowest (negative U)."]}}, {"transition": "(-1/-2)", "caution": "Some of these results are doubtful; see the notes after them.", "from_the_vacuum_eV": {"HSE06": -3.15, "screened hybrid": -3.14, "r²SCAN+rVV10": -3.2, "rev-vdW-DF2": -3.26, "r²SCAN+rVV10 with spin–orbit coupling": -3.18}, "above_the_valence_band_eV": {"HSE06": 1.84, "screened hybrid": 2.06, "r²SCAN+rVV10": 1.68, "rev-vdW-DF2": 1.64, "r²SCAN+rVV10 with spin–orbit coupling": 1.41}, "below_the_conduction_band_eV": {"HSE06": -0.32, "screened hybrid": -0.16, "r²SCAN+rVV10": -0.51, "rev-vdW-DF2": -0.54, "r²SCAN+rVV10 with spin–orbit coupling": -0.55}, "notes_on_the_results": {"caution": ["In HSE06 and the screened hybrid the perfect sheet's own level for trapped electrons is deeper than this one or within 0.2 eV of it, so in this step the defect holds them little better, if at all. At the charge -1 the carrier is lower when spread over the cell in HSE06, where a higher state that holds it is counted. At the charge -1 the same atoms were 0.5 eV lower as another defect, in r²SCAN+rVV10's rough search, which isn't counted. In HSE06 the charge -1 is never the lowest (negative U)."]}}, {"transition": "(0/-2)", "from_the_vacuum_eV": {"HSE06": -3.1, "screened hybrid": -3.12, "r²SCAN+rVV10": -3.2, "rev-vdW-DF2": -3.26, "r²SCAN+rVV10 with spin–orbit coupling": -3.21}, "above_the_valence_band_eV": {"HSE06": 1.89, "screened hybrid": 2.08, "r²SCAN+rVV10": 1.68, "rev-vdW-DF2": 1.63, "r²SCAN+rVV10 with spin–orbit coupling": 1.38}, "below_the_conduction_band_eV": {"HSE06": -0.37, "screened hybrid": -0.18, "r²SCAN+rVV10": -0.5, "rev-vdW-DF2": -0.54, "r²SCAN+rVV10 with spin–orbit coupling": -0.52}, "notes_on_the_results": {"caution": ["In HSE06 and the screened hybrid the perfect sheet's own level for trapped electrons is deeper than this one or within 0.2 eV of it, so in this step the defect holds them little better, if at all."]}}], "agreement_of_the_methods": "HSE06, r²SCAN+rVV10 and rev-vdW-DF2 agree on the sign of the formation energy from the elements, and span 0.30 eV, or 12% of the largest. HSE06, screened hybrid, r²SCAN+rVV10 and rev-vdW-DF2 agree on its charge at mid-gap. From the vacuum, the 4 functionals' (+2/+1) levels span 0.07 eV, or 5% of HSE06's gap. From the vacuum, the 4 functionals' (+1/0) levels span 0.07 eV, or 5% of HSE06's gap. From the vacuum, the 4 functionals' (0/-1) levels span 0.22 eV, or 14% of HSE06's gap. From the vacuum, the 4 functionals' (-1/-2) levels span 0.12 eV, or 8% of HSE06's gap. From the vacuum, the 4 functionals' (0/-2) levels span 0.16 eV, or 10% of HSE06's gap.", "states": [{"charge": 2, "method": "HSE06", "net_spin_μB": 0, "structure": "One C lies in the sheet's middle plane, in a hollow, with 3 W at 2.00 and 2.19 (×2) Å and 4 Te at 2.56 Å.", "Bader_charges_e": ["C -1.05"], "one_electron_levels_in_the_gap_eV": {"HSE06": ["0.89: empty, 51% on W, 41% on Te, 8% on C", "1.25: empty, 61% on W, 37% on Te"], "r²SCAN+rVV10 with spin–orbit coupling": ["0.34 (×2): empty", "0.65 (×2): empty"]}, "charge_correction_eV": 2.66, "nearest_atoms": ["C 0.00 0.00 0.00", "W 1.74 -1.00 0.00", "W -2.09 -0.63 0.00", "W -0.49 2.13 0.00", "Te -0.27 -1.83 1.77", "Te -0.27 -1.83 -1.77", "Te 1.46 1.16 1.77", "Te 1.46 1.16 -1.77", "Te -2.19 1.27 1.92", "Te -2.19 1.27 -1.91", "W -0.29 -3.86 0.00", "W 3.20 2.19 0.00"]}, {"charge": 1, "method": "HSE06", "net_spin_μB": 1, "structure": "One C lies in the sheet's middle plane, in a hollow, with 3 W at 2.05 and 2.20 (×2) Å.", "largest_moments_μB": ["W 0.23", "W 0.23", "C 0.10", "W 0.09", "W 0.06", "W 0.06", "Te 0.05"], "Bader_charges_e": ["C -1.00"], "one_electron_levels_in_the_gap_eV": {"HSE06": ["0.14: up, filled, 53% on W, 38% on Te, 8% on C", "0.76: down, empty, 52% on W, 37% on Te, 11% on C"], "r²SCAN+rVV10 with spin–orbit coupling": ["0.23: empty"]}, "charge_correction_eV": 0.68, "nearest_atoms": ["C 0.00 0.00 0.00", "W 1.78 -1.02 0.00", "W -2.02 -0.86 0.00", "W -0.26 2.18 0.00", "Te -0.17 -1.92 1.78", "Te -0.18 -1.92 -1.78", "Te 1.58 1.11 -1.78", "Te 1.58 1.11 1.78", "Te -2.06 1.19 -1.83", "Te -2.06 1.19 1.83", "W -0.19 -3.94 0.00", "W 3.32 2.14 0.00"], "next_states_found": [{"higher_by_eV": {"HSE06": 0.19}, "net_spin_μB": 1, "structure": "One C lies in the sheet's middle plane, in a hollow, with 3 W at 2.03, 2.05 and 2.22 Å. Of the host's atoms, these have drawn together: W–W from 3.52 to 3.03 Å and W–W from 3.52 to 3.15 Å."}]}, {"charge": 0, "method": "HSE06", "net_spin_μB": 0, "structure": "One C lies in the sheet's middle plane, in a hollow, with 3 W at 2.16 Å.", "Bader_charges_e": ["C -0.97"], "one_electron_levels_in_the_gap_eV": {"HSE06": [], "r²SCAN+rVV10 with spin–orbit coupling": []}, "nearest_atoms": ["C 0.00 0.00 0.00", "W 1.87 -1.08 0.00", "W -1.87 -1.08 0.00", "W 0.00 2.16 0.00", "Te 0.00 -2.08 1.77", "Te 0.00 -2.08 -1.78", "Te 1.80 1.04 1.78", "Te 1.80 1.04 -1.78", "Te -1.80 1.04 1.77", "Te -1.80 1.04 -1.78", "W 0.00 -4.11 0.00", "W 3.56 2.06 0.00", "W -3.57 2.06 0.00"], "next_states_found": [{"higher_by_eV": {"HSE06": 0.6}, "net_spin_μB": 0, "structure": "One C lies in the sheet's middle plane, in a hollow, with 3 W at 2.01, 2.04 and 2.20 Å and 2 Te at 2.55 Å. Of the host's atoms, these have drawn together: W–W from 3.52 to 2.98 Å and W–W from 3.52 to 3.10 Å."}]}, {"charge": -1, "method": "HSE06", "net_spin_μB": 1, "structure": "One C lies in the sheet's middle plane, in a hollow, with 3 W at 2.03, 2.05 and 2.09 Å and 2 Te at 2.56 Å. Of the host's atoms, these have drawn together: W–W from 3.52 to 2.85 Å, W–W from 3.52 to 3.08 Å and W–W from 3.52 to 3.13 Å.", "largest_moments_μB": ["W 0.23", "W 0.20", "W 0.20", "W 0.08", "W 0.08", "Te 0.06", "Te 0.06"], "Bader_charges_e": ["C -1.05"], "one_electron_levels_in_the_gap_eV": {"HSE06": ["0.47: up, filled, 67% on W, 33% on Te", "0.70: up, filled, 53% on W, 41% on Te, 6% on C", "0.51: down, filled, 65% on W, 33% on Te", "1.29: down, empty, 51% on W, 44% on Te, 6% on C"], "r²SCAN+rVV10 with spin–orbit coupling": ["0.24: filled", "0.29: filled", "0.45: filled", "0.70: empty"]}, "charge_correction_eV": 0.64, "nearest_atoms": ["C 0.00 0.00 0.00", "W -1.98 -0.45 0.00", "W 1.77 -1.05 0.00", "W -0.55 2.02 0.00", "Te 1.52 1.13 1.73", "Te 1.52 1.13 -1.73", "Te -0.27 -2.03 -1.65", "Te -0.27 -2.03 1.65", "Te -2.12 1.22 -2.08", "Te -2.12 1.22 2.08", "W 3.35 2.15 0.00"], "next_states_found": [{"higher_by_eV": {"HSE06": 0.22}, "net_spin_μB": 3, "structure": "One C lies in the sheet's middle plane, in a hollow, with 3 W at 2.04, 2.06 and 2.11 Å. Of the host's atoms, these have drawn together: W–W from 3.52 to 2.88 Å, W–W from 3.52 to 3.09 Å and W–W from 3.52 to 3.15 Å."}, {"higher_by_eV": {"HSE06": 0.22}, "net_spin_μB": 1, "structure": "One C lies in the sheet's middle plane, in a hollow, with 3 W at 2.05 (×2) and 2.11 Å. Of the host's atoms, these have drawn together: W–W from 3.52 to 2.87 Å, W–W from 3.52 to 3.08 Å and W–W from 3.52 to 3.14 Å."}]}, {"charge": -2, "method": "HSE06", "net_spin_μB": 0, "structure": "One C lies in the sheet's middle plane, in a hollow, with 3 W at 2.03 (×2) and 2.07 Å. Of the host's atoms, these have drawn together: W–W from 3.52 to 2.81 Å and W–W from 3.52 to 3.07 Å (×2).", "Bader_charges_e": ["C -1.04"], "one_electron_levels_in_the_gap_eV": {"HSE06": ["0.55: filled, 67% on W, 32% on Te", "0.75: filled, 55% on W, 39% on Te, 6% on C"], "r²SCAN+rVV10 with spin–orbit coupling": ["0.32 (×2): filled", "0.51 (×2): filled"]}, "charge_correction_eV": 2.63, "nearest_atoms": ["C 0.00 0.00 0.00", "W -1.97 -0.49 0.00", "W -0.56 1.95 0.00", "W 1.79 -1.03 0.00", "Te 1.63 1.20 1.67", "Te -0.23 -2.01 1.67", "Te -0.23 -2.01 -1.67", "Te 1.63 1.20 -1.67", "Te -2.08 1.20 -2.11", "Te -2.08 1.20 2.11", "W -3.63 2.09 0.00", "W 3.55 2.23 0.00", "W -0.16 -4.19 0.00"], "next_states_found": [{"higher_by_eV": {"HSE06": 0.16}, "net_spin_μB": 2, "structure": "One C lies in the sheet's middle plane, in a hollow, with 3 W at 2.04 (×2) and 2.07 Å. Of the host's atoms, these have drawn together: W–W from 3.52 to 2.84 Å and W–W from 3.52 to 3.08 Å (×2)."}]}], "lowest_neutral_shapes_of_the_search": [{"method": "r²SCAN+rVV10, roughly, in the small cell", "above_the_lowest_eV": 0.0, "net_spin_μB": 0, "structure": "One C lies in the sheet's middle plane, in a hollow, with 3 W at 2.16 Å."}, {"method": "r²SCAN+rVV10, roughly, in the small cell", "above_the_lowest_eV": 0.31, "net_spin_μB": 0, "structure": "One C lies 0.63 Å from the sheet's middle plane, in a hollow, with 3 W at 2.00 and 2.08 (×2) Å and 1 Te at 2.08 Å. Of the host's atoms, these have drawn together: W–W from 3.54 to 3.02 Å. Of the host's atoms, these have drawn apart: Te–W from 2.72 to 3.82 Å."}, {"method": "r²SCAN+rVV10, roughly, in the small cell", "above_the_lowest_eV": 0.32, "net_spin_μB": 0, "structure": "One C lies in the sheet's middle plane, in a hollow, with 3 W at 2.03, 2.05 and 2.16 Å and 2 Te at 2.52 Å. Of the host's atoms, these have drawn together: W–W from 3.54 to 2.88 Å, W–W from 3.54 to 2.89 Å, W–W from 3.54 to 2.90 Å (×2), W–W from 3.54 to 2.93 Å and W–W from 3.54 to 2.95 Å, among others."}, {"method": "r²SCAN+rVV10, roughly, in the small cell", "above_the_lowest_eV": 0.53, "net_spin_μB": 0, "structure": "One C lies in the sheet's middle plane, in a hollow, with 3 W at 2.02, 2.05 and 2.17 Å and 2 Te at 2.55 Å. Of the host's atoms, these have drawn together: W–W from 3.54 to 2.98 Å and W–W from 3.54 to 3.11 Å."}], "run_times": ["r²SCAN+rVV10 single point in our DFT code (36 atoms): 15 s on 4 vCPUs (AMD EPYC).", "r²SCAN+rVV10 rough relaxations of the search, up to eight in turn, in our DFT code, 18 runs (37 atoms): 40 to 1,281 s each on 4 vCPUs (AMD EPYC 9755).", "relaxations with a learned potential, and not DFT (37 atoms): 3 s on one shared H100.", "r²SCAN+rVV10 single point in our DFT code, 7 runs (108 to 109 atoms): 45 to 265 s each on 16 vCPUs (AMD EPYC, AMD EPYC 9755).", "r²SCAN+rVV10 relaxation in our DFT code, 14 runs (109 atoms): 130 to 1,032 s each on 16 vCPUs (AMD EPYC 9755, Intel Xeon 6975P-C, Intel Xeon Platinum 8259CL).", "HSE06 single point in our DFT code (108 atoms): 13 s on one H100.", "HSE06 relaxation in our DFT code, 20 runs (109 atoms): 13 to 66 s each on one H100.", "HSE06 search for a lower electronic state in our DFT code, 5 runs (109 atoms): 45 to 89 s each on one H100.", "r²SCAN+rVV10 search for a lower electronic state in our DFT code, 5 runs (109 atoms): 661 to 1,410 s each on 16 vCPUs (AMD EPYC 9755, Intel Xeon 6975P-C).", "screened hybrid single point in our DFT code (108 atoms): 33 s on one H200.", "screened hybrid single point with a search for a lower electronic state in our DFT code, 5 runs (109 atoms): 51 to 161 s each on one H100.", "rev-vdW-DF2 single point in our DFT code (108 atoms): 26 s on 16 vCPUs (AMD EPYC).", "rev-vdW-DF2 relaxation with a search for a lower electronic state in our DFT code, 5 runs (109 atoms): 159 to 446 s each on 16 vCPUs (AMD EPYC 9755, Intel Xeon Platinum 8488C).", "r²SCAN+rVV10 spin–orbit single point in our DFT code (108 atoms): 17 s on one H200.", "r²SCAN+rVV10 spin–orbit single point with a search for a lower electronic state in our DFT code, 5 runs (109 atoms): 24 to 57 s each on one H100."]}